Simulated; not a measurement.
{"step": "SiH3I* → SiH2I* + H*", "face": "CsCl-type RuSi(110)", "about": "Part of a network of reactions for the thermal atomic layer deposition of RuSi on itself. The slab was cut from the crystal at rev-vdW-DF2's lattice (a = 2.931 Å), and is 6.3 Å thick, with its lowest 50% of atoms held and Ru and Si outermost. In rev-vdW-DF2 it had the lowest surface energy of 8 endings of 5 low-index faces that aren't polar, each in its smallest cell, at chemical potentials midway between those of the film's equilibria with its two neighbouring solids. In rev-vdW-DF2's tests of this slab with Cl, CO and an adatom, a finer k-mesh than the energies' moved an energy of adsorption by up to 0.03 eV (1.5%), a wider cell (where the site was the same) by 0.02 eV (1.1%), and more held layers by 0.04 eV (2.2%), where the percentages are of those energies' mean size. The film is taken to be this form of the crystal, though it may grow in another, or be amorphous.", "method": "Plane-wave PAW DFT in our DFT code. rev-vdW-DF2 made the structures and vibrations, from starts that learned potentials proposed, and r²SCAN+rVV10, optB88-vdW and RPBE are single points on those structures. optB88-vdW is close kin to rev-vdW-DF2, so their agreement shows little, and RPBE has no dispersion, so it binds large fragments too weakly. A star marks what is adsorbed. Each fragment is alone in its cell on a clean face, where a film that grows is crowded and rough. Energies are electronic, with no zero-point energy unless they say so. The slab is Ru32Si32, with its lowest 32 atoms held, in a cell of 0.97 nm² by 22.5 Å, with a dipole correction. Its k-mesh is 2×2 shifted for structures and 3×3 for energies, which are extrapolated from a Gaussian smearing of 0.2 eV. Each energy had a search for lower electronic states. rev-vdW-DF2's also tested for a magnet, and the other methods have spin only where it found one. Wavenumbers are with the slab held still, so by the reduced mass the stretch of a bond to one of its atoms is too low, by up to about half where that atom is much the lighter. Reactants and products are each at their lowest found, and apart, from runs that aren't among those timed here. For a metal complex that any cycle doses, a whole silane, H2, O2, O3 and N2O, that is only among the forms in which it lands from the gas. Free molecules and solids were relaxed in rev-vdW-DF2 too, in cells and meshes of their own, and each method has one cutoff for them and the slab. Atoms count as bonded within 1.22 times the sum of their covalent radii plus 0.1 Å, and hollows of different stacking aren't told apart.", "search": "The learned potential PET-MAD began 18 scans and 40 guesses with the bonds half made, and refined the lowest, which it also tried at 24 other places. Another learned potential climbed from 32 copies of the lowest tops. DFT tried 2 of the lowest paths, and a lower one may exist. Moves between sites and conformers are taken to be faster than the step. One calculator jumped between all these structures, which is the likely cause of any warning on its trajectory's energy.", "known_errors": ["Against 15 barriers of small molecules on Ru, Rh, Ir and NiAl, derived from measurements (three are those of functionals that match molecular beams, one of them RPBE), the mean absolute error was 0.41 eV (46% of the mean size) in rev-vdW-DF2, 0.50 (55%) in r²SCAN+rVV10, 0.35 (39%) in optB88-vdW and 0.16 (18%) in RPBE. On average rev-vdW-DF2 put the 7 from the gas 0.56 eV (77%) too low, the 5 splittings on the surface 0.29 eV (31%) too low and the 3 recombinations 0.28 eV (22%) too high. In rev-vdW-DF2, 29 differences between them of over 0.2 eV (0.87 on average) were 58% off, and 86% had the right sign. So rev-vdW-DF2 missed our pass mark (0.2 eV and 25%, with differences under 50% off and 85% right in sign). RPBE met it. Trends between faces are barely tested. No measured case had a halogen, a precursor or a large ligand, or was on Mo or a silicide.", "A random 162 steps were searched again on PET-MAD alone, about three times as hard and from another seed. In rev-vdW-DF2 its top was over 0.1 eV lower (about 14% of a typical barrier) in 24, and that much higher in 11. Only 10 of the lower ones were converged saddles that lead to the products, and those were at most 0.5 eV lower.", "As a test of the program alone, VASP made r²SCAN+rVV10 single points on the same structures for 1099 steps of smaller fragments without spin. Its barriers differed from our DFT code's by a mean 0.004 eV (0.6% of their mean size), and by at most 0.03."], "outcome": "The top is a saddle that was converged on DFT's forces, with a negative curvature along its mode. DFT relaxations from its two sides gave the structures before and after it. Those could stop at 0.05 eV/Å, so either may be a shelf and no true minimum.", "top_above_the_reactants_eV": {"rev-vdW-DF2": 0.3, "r²SCAN+rVV10": 0.39, "optB88-vdW": 0.29, "RPBE": 0.34, "range": "0.10 eV, 30% of their mean size (0.10 eV without RPBE)"}, "top_above_the_free_molecule_eV": {"rev-vdW-DF2": -1.47, "r²SCAN+rVV10": -1.59, "optB88-vdW": -1.29, "RPBE": -0.58, "range": "1.01 eV, 82% of their mean size (0.30 eV without RPBE)", "signs": "agree"}, "reaction_energy_eV": {"rev-vdW-DF2": -0.11, "r²SCAN+rVV10": -0.02, "optB88-vdW": -0.2, "RPBE": 0.02, "range": "0.22 eV, of values near zero (0.18 eV without RPBE)", "signs": "too near zero to tell"}, "rates": {"about": "By transition-state theory, at kT/h over the highest in free energy of the top and the two sides, with no tunnelling, diffusion or count of equivalent paths. Where two fragments meet, a constant is per site, and is to be multiplied by both coverages. The adsorbate's atoms vibrate harmonically on a rigid slab, with imaginary modes and those under 50 cm⁻¹ raised to that, which understates the entropy of what is loosely bound.", "°C": [200, 300, 400], "forward": {"rev-vdW-DF2_zero_point_change_to_the_top_eV": -0.06, "rev-vdW-DF2_prefactor_over_the_top_at_300_°C_per_s": "1.5e+13", "log10_rate_constant_per_s": {"rev-vdW-DF2": [10.6, 11.1, 11.5], "r²SCAN+rVV10": [9.7, 10.3, 10.8], "optB88-vdW": [10.6, 11.1, 11.5], "RPBE": [10.1, 10.7, 11.1], "range": [0.9, 0.8, 0.7], "range_without_RPBE": [0.9, 0.8, 0.7]}}, "backward": {"rev-vdW-DF2_zero_point_change_to_the_top_eV": -0.06, "rev-vdW-DF2_prefactor_over_the_top_at_300_°C_per_s": "4.1e+12", "log10_rate_constant_per_s": {"rev-vdW-DF2": [8.9, 9.5, 10.0], "r²SCAN+rVV10": [8.8, 9.5, 10.0], "optB88-vdW": [8.0, 8.8, 9.4], "RPBE": [9.8, 10.3, 10.7], "range": [1.8, 1.5, 1.3], "range_without_RPBE": [0.9, 0.7, 0.6]}}, "from_the_gas": {"about": "Of an ideal gas that is trapped at every collision, and then either leaves or takes this step, on 15 sites a nm².", "collisions_per_site_and_s_at_10_Pa": [6400.0, 5800.0, 5400.0], "log10_chance_per_collision": {"rev-vdW-DF2": [0.0, 0.0, 0.0], "r²SCAN+rVV10": [0.0, 0.0, 0.0], "optB88-vdW": [0.0, 0.0, 0.0], "RPBE": [0.0, 0.0, 0.0], "range": [0.0, 0.0, 0.0], "range_without_RPBE": [0.0, 0.0, 0.0]}}}, "in_rev-vdW-DF2": {"apart": {"SiH3I*": "Si to 2 Ru; H to 1 Ru (×2)", "H*": "H to 1 Ru", "SiH2I*": "Si to 1 Ru; I to 1 Ru"}, "along_the_path": {"before": {"eV_against_the_top_on_the_structures_mesh": -0.3, "parting_Si1–H2_Å": 1.81, "bonded": "Si to 2 Ru; H to 1 Ru (×2)"}, "top": {"eV_against_the_top_on_the_structures_mesh": 0.0, "parting_Si1–H2_Å": 3.25, "bonded": "Si to 2 Ru and 1 Si; H to 1 Ru (×2)"}, "after": {"eV_against_the_top_on_the_structures_mesh": -0.26, "parting_Si1–H2_Å": 4.31, "bonded": "Si to 2 Ru; H to 1 Ru (×2)"}}, "at_the_top": {"bonds_to_the_slab_Å": {"Si1–Ru(s)": [2.39, 2.53], "Si1–Si(s)": [2.93], "H2–Ru(s)": [1.69], "H3–Ru(s)": [1.73]}, "own_bonds_Å": {"Si1–H3": 1.73, "Si1–H4": 1.5, "Si1–I5": 2.51}, "bader_charge_e": -0.07, "bader_charges_e": {"Si1": 1.6, "H2": -0.14, "H3": -0.42, "H4": -0.62, "I5": -0.48}, "work_function_eV": {"clean": 5.14, "with_it": 5.24}, "d_band_centre_of_the_bonded_atoms_when_clean_eV": -1.33, "largest_move_of_a_slab_atom_Å": 0.16, "wavenumbers_cm-1": "483i 22 30 75 187 246 260 359 411 604 729 1042 1582 1589 2112", "structure_Å": "Si1 0.00 0.00 1.97; H2 -1.77 -2.62 1.23; H3 1.03 1.37 1.72; H4 -0.93 0.69 2.92; I5 1.53 -1.21 3.54; Si(s) -1.69 1.25 -0.06; Ru(s) -0.72 -1.08 -0.03; Ru(s) 0.96 1.27 0.00; Ru(s) -2.40 -3.46 -0.10"}}, "doubts": ["Some of these results are doubtful; see the notes after them."], "notes_on_the_results": {"doubts": ["SiH3I* has a pose 0.19 eV lower in rev-vdW-DF2 that counts as broken, though its Si–I distance is only 3.21 Å, so its energy depends on where a bond is taken to end.", "On PET-MAD the molecule broke as it landed in 24 of 40 tries, so it probably also has a faster way to split than this one."]}, "run_times": ["a search for a fragment's poses with the learned potential PET-MAD (69 atoms): 174 s on 16 vCPUs (AMD EPYC).", "a search for a step's saddles with the learned potential PET-MAD (69 atoms): 539 s on 16 vCPUs (AMD EPYC).", "rev-vdW-DF2 search for a saddle and its ends in our DFT code, with the learned potential PET-MAD choosing the steps (69 atoms): 968 s on 16 vCPUs (AMD EPYC).", "rev-vdW-DF2 relaxation of a slab in our DFT code (64 atoms): 22 s on 16 vCPUs (AMD EPYC).", "rev-vdW-DF2 single point on a slab in our DFT code, with a search for lower electronic states, 3 runs (64 to 69 atoms): 13 to 403 s each on 16 vCPUs (AMD EPYC, Intel Xeon).", "r²SCAN+rVV10 single point on a slab in our DFT code, with a search for lower electronic states, 2 runs (64 to 69 atoms): 57 to 75 s each on 16 vCPUs (AMD EPYC).", "optB88-vdW single point on a slab in our DFT code, with a search for lower electronic states, 2 runs (64 to 69 atoms): 25 to 39 s each on 16 vCPUs (AMD EPYC).", "RPBE single point on a slab in our DFT code, with a search for lower electronic states, 2 runs (64 to 69 atoms): 15 to 46 s each on 16 vCPUs (AMD EPYC).", "searches for saddles and their ends with a learned potential, and not DFT (69 atoms): 26 s on one shared H100.", "rev-vdW-DF2 force constants of an adsorbate by finite differences in our DFT code (69 atoms): 282 s on 16 vCPUs (Intel Xeon)."]}